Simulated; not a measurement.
{"film": "amorphous In–Zn oxide (In:Zn = 2:1)", "defect": "two H in an oxygen vacancy", "method": "Plane-wave PAW DFT in VASP 6.6.1, with the potentials In_d, Ga_d_GW, Zn, O and H, at 450 eV, in a periodic amorphous cell of about 72 metal atoms, made self-consistent at the one k-point (¼, ¼, ¼). Each run begins with a rough one in PBEsol, which in a charged cell gives a BRMIX warning, as it starts from neutral atoms. Every run is a single point at a structure that r²SCAN relaxed in our DFT code, in a cell that a learned potential had quenched. A defect's structure is a minimum from a search about one site. It needn't be the lowest there, nor its charge the stable one. The cell has one defect for about 100 O, and a uniform background cancels any charge. Its O are matched to the perfect film's by the least movement, which also names any vacant site, and a distance from the defect is from the nearest of that site and its H. r²SCAN and LAK are meta-GGAs, and HSE06 is a screened hybrid. A quadrupole coupling, as NMR sees it, is C_Q = eQV_zz/h, where V_zz is the largest principal value in size of the electric field gradient at the nucleus, with the atoms at rest and no spin. η is that tensor's asymmetry, from 0 to 1, and near 1 the sign of C_Q means little. Q is 2.85783 for ²H, −25.58 for ¹⁷O, 772 for ¹¹⁵In, 107 for ⁷¹Ga and 122 for ⁶⁷Zn, in mb (Pyykkö, Mol. Phys. 116, 1328, 2018), the last good to 8%. The cores are frozen, so their polarisation is left out. The atoms described are any H, any hydroxyl's O, the nearest metal to any H on metal and, where electrons are trapped, the nearby metal or pair of metals whose spheres gain most s electrons in r²SCAN. Beside an H, those must also match the metals that hold the electrons in our DFT code. If that leaves no O or no metal, the most changed one is added, which is that within 4 Å whose 1s level the defect moves most, up or down. In, Ga and Zn count as bonded to O within 2.65, 2.35 and 2.5 Å, and to H within 2.45, 2.2 and 2.25, and H to O within 1.3. Sites with no such form, which can be most of them, give no value. Two sites that lead to one form count once, and a quantity is over those that have it in all its methods.", "film's_making": "The film is modelled by 8 cubic, periodic and stoichiometric cells of 168 atoms, with no surface and no hydrogen of their own. A learned potential cooled each from a melt, at 30 K/ps from 1,900 to 700 K, at no pressure. Most compositions were cooled more slowly, but those like this one then tend to crystallise. r²SCAN relaxed the cells to zero pressure, though a cube keeps a shear stress of about 1 GPa, and aged them: it put a vacancy (neutral, and +2) or a proton at each O, or a hydride beside each metal atom, relaxed, undid that and relaxed again, and kept any form that was over 0.04 eV lower with no O–O or metal–metal bond. A wider search can still find lower ones. A sputtered or ALD film isn't made so, and its structure may differ.", "known_errors": "Against PySCF's r²SCAN with all electrons in 11 small molecules, the gradients at In, Ga and Zn were on average 10 to 12% too small with the usual potentials, and 2 to 4% with semicore ones, which free the next s and p shells. With either they were about 4% too small at O, and 3% too large at H. In four cells of amorphous InGaZnO₄, semicore potentials raised In's by 10%, Ga's by 9% and Zn's by 4%. No value here is corrected for that. In five defects' cells with the usual potentials, a cutoff of 600 eV or four k-points moved an element's in r²SCAN by under 1% on average. No larger cell was tried, and no second code has repeated a film.", "lab_check": "Against seven measured couplings of Zn, Ga and O in crystalline oxides and hydroxides, r²SCAN's median miss was 20%, which misses our bar of 15%, LAK's 20% and HSE06's 18%. r²SCAN's were 20 to 26% too small at three Ga, 43% at the one Zn, and up to 17% too large at three O. With semicore potentials, which we tried afterwards, its median miss was 18%. We found none at In or H, or in a film.", "summary_of": "Quadrupole couplings", "density_g/cm³": 6.48, "cells": 8, "the size of ²H's C_Q at a hydroxyl's H at charge +2, in MHz": {"values": 8, "how_many_of_those_are_of_a_form_that": {"leaves a lasting rearrangement of the film": 2}, "mean": {"r²SCAN": 0.248, "LAK": 0.247, "HSE06": 0.249}, "standard_deviation": {"r²SCAN": 0.054, "LAK": 0.056, "HSE06": 0.055}, "least": {"r²SCAN": 0.139, "LAK": 0.135, "HSE06": 0.139}, "most": {"r²SCAN": 0.304, "LAK": 0.305, "HSE06": 0.305}}, "the size of ²H's C_Q at an H on metal at charge +2, in MHz": {"values": 8, "how_many_of_those_are_of_a_form_that": {"leaves a lasting rearrangement of the film": 2}, "mean": {"r²SCAN": 0.054, "LAK": 0.056, "HSE06": 0.055}, "standard_deviation": {"r²SCAN": 0.013, "LAK": 0.014, "HSE06": 0.013}, "least": {"r²SCAN": 0.028, "LAK": 0.03, "HSE06": 0.03}, "most": {"r²SCAN": 0.067, "LAK": 0.069, "HSE06": 0.069}, "mean_by_the_atom's_neighbours,_or_for_a_hydroxyl's_H_by_its_O's": {"In2 (5 values)": {"r²SCAN": 0.053, "LAK": 0.056, "HSE06": 0.055}, "InZn (3 values)": {"r²SCAN": 0.054, "LAK": 0.056, "HSE06": 0.056}}}, "the size of ²H's C_Q at an H on metal at charge 0, in MHz": {"values": 16, "how_many_of_those_are_of_a_form_that": {"relaxes to another structure in HSE06": 2, "leaves a lasting rearrangement of the film": 4}, "mean": {"r²SCAN": 0.055, "LAK": 0.058, "HSE06": 0.057}, "standard_deviation": {"r²SCAN": 0.011, "LAK": 0.011, "HSE06": 0.012}, "least": {"r²SCAN": 0.034, "LAK": 0.036, "HSE06": 0.035}, "most": {"r²SCAN": 0.076, "LAK": 0.078, "HSE06": 0.079}, "mean_by_the_atom's_neighbours,_or_for_a_hydroxyl's_H_by_its_O's": {"In2 (10 values)": {"r²SCAN": 0.053, "LAK": 0.055, "HSE06": 0.054}, "InZn (3 values)": {"r²SCAN": 0.064, "LAK": 0.066, "HSE06": 0.067}}}, "the size of ¹¹⁵In's C_Q at the nearest metal to an H on metal at charge +2, in MHz": {"values": 6, "how_many_of_those_are_of_a_form_that": {"leaves a lasting rearrangement of the film": 2}, "mean": {"r²SCAN": 235, "LAK": 234, "HSE06": 245}, "standard_deviation": {"r²SCAN": 64, "LAK": 63, "HSE06": 66}, "least": {"r²SCAN": 181, "LAK": 180, "HSE06": 190}, "most": {"r²SCAN": 358, "LAK": 356, "HSE06": 373}}, "the size of ¹¹⁵In's C_Q at the nearest metal to an H on metal at charge 0, in MHz": {"values": 12, "how_many_of_those_are_of_a_form_that": {"relaxes to another structure in HSE06": 2, "leaves a lasting rearrangement of the film": 3}, "mean": {"r²SCAN": 240, "LAK": 239, "HSE06": 250}, "standard_deviation": {"r²SCAN": 100, "LAK": 99, "HSE06": 105}, "least": {"r²SCAN": 65, "LAK": 65, "HSE06": 64}, "most": {"r²SCAN": 396, "LAK": 393, "HSE06": 412}, "mean_by_the_atom's_neighbours,_or_for_a_hydroxyl's_H_by_its_O's": {"4 O and 1 H (6 values)": {"r²SCAN": 207, "LAK": 205, "HSE06": 214}, "5 O and 1 H (5 values)": {"r²SCAN": 307, "LAK": 306, "HSE06": 320}}}, "the size of ¹⁷O's C_Q at a hydroxyl's O at charge +2, in MHz": {"values": 8, "how_many_of_those_are_of_a_form_that": {"leaves a lasting rearrangement of the film": 2}, "mean": {"r²SCAN": 5.4, "LAK": 5.59, "HSE06": 5.48}, "standard_deviation": {"r²SCAN": 1.14, "LAK": 1.22, "HSE06": 1.12}, "least": {"r²SCAN": 3.18, "LAK": 3.17, "HSE06": 3.31}, "most": {"r²SCAN": 6.31, "LAK": 6.61, "HSE06": 6.32}}, "the size of ¹⁷O's C_Q at the most changed O within 4 Å at charge 0, in MHz": {"values": 8, "how_many_of_those_are_of_a_form_that": {"relaxes to another structure in HSE06": 1, "leaves a lasting rearrangement of the film": 2}, "mean": {"r²SCAN": 3.34, "LAK": 3.1, "HSE06": 3.51}, "standard_deviation": {"r²SCAN": 1.33, "LAK": 1.22, "HSE06": 1.4}, "least": {"r²SCAN": 1.77, "LAK": 1.67, "HSE06": 1.87}, "most": {"r²SCAN": 5.34, "LAK": 4.95, "HSE06": 5.58}}, "the size of ⁶⁷Zn's C_Q at the nearest metal to an H on metal at charge 0, in MHz": {"values": 4, "how_many_of_those_are_of_a_form_that": {"leaves a lasting rearrangement of the film": 1}, "mean": {"r²SCAN": 24.2, "LAK": 24.6, "HSE06": 25.1}, "standard_deviation": {"r²SCAN": 7.0, "LAK": 7.2, "HSE06": 7.5}, "least": {"r²SCAN": 16.3, "LAK": 16.5, "HSE06": 16.6}, "most": {"r²SCAN": 31.1, "LAK": 31.7, "HSE06": 33.0}}}